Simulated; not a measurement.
{"formula": "Zr2TaAl", "space_group": "Pmmm", "property": "orbital make-up of the electronic states", "method": {"name": "r²SCAN, with Löwdin's projections of the states", "program": "our DFT code", "known_error": "In our tests on 61 crystals, our DFT code and VASP agreed within 0.05 eV on a centre and 1 point on a share nine times in ten, but another choice of orbitals often changes a share by 10 to 60% of itself, and typically moves a centre by 0.1 eV, or by 0.3 for an early metal's d and 0.7 for a metal's p."}, "notes": ["Our DFT code projects the states on free atoms' orbitals, made orthogonal by Löwdin's method, and our own script averages over energy, so counts and shares are approximate.", "A shell's centre is the mean energy of the middle 80% of its filled states, over all its element's atoms, and its marks are the means around their 10% and 90% points. Its count includes its share of the bonds, so a formally empty shell has one too.", "Energies are from the Fermi level, and states are counted down to −17 eV. A shell may have gaps between its marks, so its centre is a mean and needn't be a level. Weight in a distant band can pull a mark far out, and the centre too.", "Densities of states are of both spins, and are converged to about 5%, except beside narrow peaks and in dips. Those at the Fermi level are averaged over about 0.1 eV, so beside a steep edge they take in its tail.", "The rest of the states lies in shells that aren't named, such as most elements' outer s, or in no orbital, as between the atoms. Most metals' empty p shells aren't projected on, so their neighbours' counts and shares take in part of that weight.", "These states are calculated without spin–orbit coupling, which would split Ta 5d."], "values": {"filled_shells": {"Zr 4d": {"electrons_per_atom": 3.1, "centre_eV": -1.65, "lower_mark_eV": -3.9, "upper_mark_eV": -0.3}, "Ta 5d": {"electrons_per_atom": 3.9, "centre_eV": -1.39, "lower_mark_eV": -3.0, "upper_mark_eV": -0.3}, "Al 3p": {"electrons_per_atom": 2.3, "centre_eV": -2.31, "lower_mark_eV": -5.0, "upper_mark_eV": -0.4}}, "states_at_the_fermi_level_per_eV_per_atom": 0.76, "mean_states_per_eV_per_atom_in_ranges_from_the_fermi_level": {"−1.5 to 0 eV": 1.12, "−0.3 to 0 eV": 0.93, "0 to 0.3 eV": 0.65, "0 to 1.5 eV": 0.7}, "shares_at_the_fermi_level_percent": {"Zr 4d": 46, "Ta 5d": 29, "Al 3p": 15, "the rest": 11}, "states_at_the_fermi_level_per_eV_per_atom_of_its_element": {"Zr 4d": 0.69, "Ta 5d": 0.87, "Al 3p": 0.45}}, "structure": {"cell": {"a": 3.19, "b": 3.774, "c": 6.633}, "sites": [["Zr", "2q", 0, 0, 0.2546], ["Ta", "1f", 0.5, 0.5, 0], ["Al", "1h", 0.5, 0.5, 0.5]], "relaxed_in": "r²SCAN", "starting_structure": "a calculated one from the Alexandria database"}, "ground_state": {"method": "r²SCAN", "program": "our DFT code", "energy_above_hull_meV_per_atom": 112, "magnetic_order": "none"}, "notes_on_the_results": {"notes": ["Within 1.5 eV of the Fermi level the density of states, per eV and atom and averaged over about 0.1 eV, is highest (1.30) at −0.40 eV. It stays above half of that from −2.18 to +0.13 eV, which reaches beyond those 1.5 eV. Within 1.5 eV of the Fermi level it is lowest (0.55) at +0.35 eV."]}, "run_times": {"this_property": ["Our DFT code, r²SCAN single point with density of states (4 atoms, 660 k-points, 3,570-point k-mesh for the density of states): 37 s on 4 vCPUs (Intel Xeon)."]}}